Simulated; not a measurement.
{"formula": "Cu2CdSnS4", "space_group": "I-42m", "property": "point defect", "of": {"defect": "Cd on Cu's site"}, "method": {"name": "HSE06 supercell at one k-point, with the atoms relaxed from where r²SCAN left them after a search in PBEsol, and corrected for its size, with r²SCAN's changes of energy in a larger supercell of 128 atoms", "program": "VASP 6.6.1, with our DFT code for the band gap and the permittivities, and pydefect 0.10.1 for the correction", "known_error": "This sort of defect wasn't checked systematically, but donors' levels deeper than 0.1 eV were 0.3 eV from measured ones on average, and anion vacancies' 0.5 eV; those tests had no larger supercell and no relaxation in the hybrid."}, "notes": ["Charges from +1 to −1 were calculated, in a supercell of 48 atoms whose images lie 10.4 Å apart. There, at one mean-value k-point, away from Γ, VASP relaxed eight defect structures with PBEsol, and then, with r²SCAN, the best at each charge that the defect held. A relaxation stops, often at its first step in the second functional, once it is predicted to gain under 4 meV more in the first or 8 meV in the second, and that gain is counted. One that runs out of steps may have up to 50 meV left. The size correction (after Kumagai and Oba) uses a static permittivity of 11.6 to 11.7 by axis, from our DFT code's perturbation theory with r²SCAN. That functional gives this crystal a direct gap of only 0.29 eV, so the permittivity is a rough one, from a coarse k-mesh that avoids the points of high symmetry.", "Only the nearest neighbours are listed, so longer bonds may be left out.", "A shallow level's depth isn't the hybrid's own, since the model takes its mass and permittivity from the study in r²SCAN.", "The remaining notes are on the crystal's structure and ground state.", "r²SCAN puts Cu's and Ag's filled d levels too high, so such a compound's gap is typically 0.6 to 1.1 eV too narrow, and can close."], "caution": "Some of these results are doubtful; see the notes after them.", "structure": {"cell": {"a": 5.582, "c": 10.882}, "sites": [["Cu", "4d", 0, 0.5, 0.25], ["Cd", "2a", 0, 0, 0], ["Sn", "2b", 0, 0, 0.5], ["S", "8i", 0.2416, 0.2416, 0.3603]], "relaxed_in": "r²SCAN", "starting_structure": "a calculated one from the Materials Project"}, "values": {"host_band_gap_eV": 1.18, "stable_charges": [1, 0], "transition_levels": [{"charges": "+1/0", "above_valence_band_eV": 1.17, "below_conduction_band_eV": 0.01, "kind": "shallow donor"}]}, "ground_state": {"method": "r²SCAN", "program": "our DFT code", "energy_above_hull_meV_per_atom": 6, "magnetic_order": "none"}, "notes_on_the_results": {"notes": ["VASP then relaxed the perfect cell and two of the defect's structures in HSE06, on the same lattice. The perfect cell's atoms moved by up to 0.04 Å, which gained 0.15 eV, and the defect's structures were given the same moves beforehand. The valence-band top is the perfect cell's highest level, moved by r²SCAN's step from its k-point to the true top. The gap of 1.18 eV is HSE06's by our DFT code on r²SCAN's structure, plus the 0.11 eV by which relaxing widened it at the cell's k-point. These values leave out spin–orbit coupling, which narrows the ground state's gap by 0.03 eV.", "With r²SCAN, VASP also relaxed the states that are stable or nearly so in a larger supercell, of 128 atoms whose images lie 15.6 Å apart, and corrected them likewise. That changed their energies by 0.00 eV at +1. HSE06 wasn't run in that cell, and its energies at those charges are given the same changes.", "As the Fermi level rises through the gap, the defect's charge goes from +1 to 0. (+1/0) is shallow: no deeper state of its electron was found, and a hydrogen-like model with a calculated band mass of 0.12 free-electron masses binds it by roughly 0.012 eV. No negative state was found to be stable in the gap.", "Counting from the valence-band top, the study from r²SCAN's energies, in HSE06's gap of 1.07 eV on r²SCAN's structure, has (+1/0) shallow, about 0.012 eV from the conduction-band bottom by a hydrogen-like model.", "At a charge of +1, it has 4 S at 2.52 Å, where Cu had 4 S at 2.33 Å.", "In HSE06 some of the charge is in a band at a charge of 0, so that state is left out.", "The defect's own relaxation in HSE06 gained 0.03 eV at +1.", "At a charge of −1 the extra electrons spread widely from each of the search's usual starting structures that settled in PBEsol, whose conduction band lies too low. So four distorted starting structures were relaxed again at a k-point where that band lies 0.29 eV higher. None gave a settled structure with those electrons localised in the gap. A DX centre isn't ruled out.", "These further numbers aren't settled. A state at a charge of 0 isn't counted, since some of the charge is in a band. If it is counted, then by HSE06's own states, at +1 and 0, (+1/0) lies 0.63 eV inside the conduction band. The energy of so spread an electron depends on the cell. At its one k-point, the perfect crystal's lowest empty level lies 0.98 eV above the conduction-band bottom, and the electron gains up to 0.13 eV by exchange with itself."]}, "run_times": {"this_property": ["Our DFT code, HSE06 single point with band energies (8 atoms, 5×5×5 k-mesh, bands at 2 k-points): 56 s on 16 vCPUs (AMD EPYC).", "Our DFT code, r²SCAN single point with band energies (8 atoms, 147 k-points, bands at 4 k-points): 10 s on 4 vCPUs (AMD EPYC).", "Our DFT code, r²SCAN DFPT permittivity and Born charges with their ground state (8 atoms, 75 k-points): 9.0 min on 4 vCPUs (AMD EPYC).", "Our DFT code, r²SCAN DFPT Γ-point phonons with their ground state (8 atoms, 75 k-points): 8.0 min on 16 vCPUs (AMD EPYC).", "pydefect, finite-size charge corrections, 12 runs: 2 to 4 s each on 4 vCPUs, summing to 30 s.", "Its runs, timed or not, include those on the perfect crystal, and the semilocal search for the defect's structures."]}}